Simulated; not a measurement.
{"formula": "TaNi2Ir", "space_group": "Cmcm", "property": "plasma frequency and Fermi velocity", "method": {"name": "r²SCAN", "program": "The DFT code and BoltzTraP2 26.3.1", "known_error": "In our tests on 28 metals, its plasma frequencies missed the measured ones by 13% in the median and were mostly too high, most of all in the magnets Fe and FeSn, at 1.7 and 2.6 times the measured."}, "notes": ["BoltzTraP2 interpolated the bands from 16440 irreducible k-points. The sums over the Fermi surface are at 300 K, without spin–orbit coupling. The plasma frequency is Drude's, unscreened. All electrons are taken to have one mean free path λ, which isn't calculated. Correlations that make electrons heavier are left out."], "structure": {"cell": {"a": 5.304, "b": 9.164, "c": 4.283}, "sites": [["Ta", "4c", 0, 0.1675, 0.25], ["Ni", "8g", 0.2496, 0.4219, 0.25], ["Ir", "4c", 0, 0.6612, 0.25]], "relaxed_in": "r²SCAN", "starting_structure": "a calculated one from the Open Quantum Materials Database"}, "values": {"plasma_frequency_eV": 2.1, "rms_fermi_velocity_1e5_m_per_s": 2.8, "resistivity_times_mean_free_path_1e-16_ohm_m2": 40.6, "lowest_plasma_frequency_eV": 1.81, "highest_plasma_frequency_eV": 2.34, "resistivity_times_mean_free_path_along_best_axis_1e-16_ohm_m2": 24.9, "resistivity_times_mean_free_path_along_worst_axis_1e-16_ohm_m2": 61.3}, "ground_state": {"method": "r²SCAN", "program": "dft", "energy_above_hull_meV_per_atom": 0, "magnetic_order": "none"}, "notes_on_the_results": {"notes": ["The plasma frequency is 2.34 eV along c, 2.12 along b and 1.81 along a, with a root mean square of 2.10. On their own k-mesh, these sums have 0.28 states per eV and atom at the Fermi level.", "The resistivity times λ is 24.9 × 10⁻¹⁶ Ω m² along c, 57.3 along b and 61.3 along a, with a harmonic mean of 40.6."]}, "run_times": {"this_property": ["r²SCAN single point with band energies (8 atoms, 420 k-points, bands at 135 k-points): 23 s on 4 vCPUs (AMD EPYC).", "r²SCAN single point with band energies, 28 runs (8 atoms, 420 k-points): from 8 s (bands at 320 k-points) to 28 s (bands at 1,174 k-points) on 16 vCPUs (AMD EPYC), summing to 7.9 min.", "BoltzTraP2, band interpolation and Boltzmann transport, 4 runs (8 atoms, 7 bands): from 4 s (135 irreducible k-points) to 27 s (2,248 irreducible k-points) on 4 vCPUs (AMD EPYC), summing to 42 s.", "BoltzTraP2, band interpolation and Boltzmann transport, 2 runs (8 atoms, 7 bands): 1.8 min (6,086 irreducible k-points) and 21 min (16,440 irreducible k-points) on 32 vCPUs.", "Together these used 14 vCPU-hours."]}}